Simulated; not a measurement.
{"formula": "CsFeF3", "space_group": "C2/c", "property": "effective masses", "method": {"name": "r²SCAN+U without spin–orbit coupling or phonons, as the bare bands' conductivity masses, averaged over each edge's carriers at 300 K", "program": "The DFT code and BoltzTraP2 26.3.1"}, "notes": ["A carrier's mass is the harmonic mean over directions.", "The distance to the next band is the least at one k-point, among the states within 0.1 eV of the edge.", "A density-of-states mass is that of one band with both spins which would hold as many carriers.", "The moments are held in their order, which a real crystal may have lost at 300 K. Another order, even of nearly the same energy, can halve or double a heavy mass.", "Values are capped at 50 mₑ. A heavier mass is only rough, and the interpolation's noise can make it far too light.", "These masses can depend strongly on the U, and with the same U two codes differed by a quarter in one of our tests. Real carriers in such a crystal may hop as small polarons, which are left out.", "Coordinates of k are in the reciprocal axes of the conventional cell.", "The remaining notes are on the crystal's structure and ground state.", "In our tests on five chlorides and bromides, the gap in r²SCAN with a U was up to 1.5 eV too narrow. We have tested no fluoride, whose gap may be several eV too narrow.", "r²SCAN+U can choose the wrong magnetic order, or give one to a crystal that really has none.", "With a U, an order of the d orbitals can distort a crystal far more than it really does."], "caution": "Some of these results are doubtful; see the notes after them.", "structure": {"cell": {"a": 6.135, "b": 10.73, "c": 14.889, "beta": 90.57}, "sites": [["Cs", "4e", 0, 0.0062, 0.25], ["Cs", "8f", 0.0036, 0.3315, 0.5962], ["Fe", "4a", 0, 0, 0], ["Fe", "8f", 0.0025, 0.3375, 0.1522], ["F", "4e", 0, 0.4827, 0.25], ["F", "8f", 0.0031, 0.1682, 0.0777], ["F", "8f", 0.2144, 0.2673, 0.2443], ["F", "8f", 0.2371, 0.0791, 0.9249], ["F", "8f", 0.2391, 0.4151, 0.419]], "relaxed_in": "r²SCAN+U (U = 2.5 eV on Fe)", "starting_structure": "a measured one from the Crystallography Open Database"}, "values": {"electron_mass_mₑ": 33, "electron_masses_by_direction_mₑ": {"along c": 20, "along a": 37, "along b": "over 50"}, "electron_density_of_states_mass_mₑ": 7.3, "effective_density_of_conduction_states_at_300_K_per_cm3": 5e+20, "conduction_bottom_at": "Γ", "distance_to_the_next_conduction_band_of_its_spin_eV": 0.0, "distance_to_the_conduction_bottom_of_the_other_spin_eV": 0.1, "hole_mass_mₑ": "over 50", "hole_masses_by_direction_mₑ": {"at 4° from [10−1]": "over 50", "along b": "over 50", "at 26° from the normal to the bc plane": "over 50"}, "hole_density_of_states_mass_mₑ": 17, "effective_density_of_valence_states_at_300_K_per_cm3": 1.8e+21, "valence_top_at": "zone-boundary point k = (0, 1, 0)", "distance_to_the_next_valence_band_of_its_spin_eV": 0.0, "distance_to_the_valence_top_of_the_other_spin_eV": 0.19}, "ground_state": {"method": "r²SCAN+U", "program": "dft", "energy_above_hull_meV_per_atom": 0, "magnetic_order": "ferrimagnetic"}, "notes_on_the_results": {"notes": ["Electrons, whose edge lies at Γ: 20.2 mₑ along c, 37.4 along a and 68 along b, with a harmonic mean of 33.0. Their density-of-states mass, that of one band with both spins which would hold as many carriers as all their valleys do, is 7.32 mₑ. At the edge's own wavevector, the next band of its spin lies 0.07 eV higher. Among the states within 0.1 eV of the edge, that vertical distance falls to zero. The other spin's edge lies about 0.10 eV higher.", "Holes, whose edge lies at the zone-boundary point k = (0, 1, 0): 110 mₑ at 4° from [10−1], 240 along b and 660 at 26° from the normal to the bc plane, with a harmonic mean of 210. Their density-of-states mass, that of one band with both spins which would hold as many carriers as all their valleys do, is 17.2 mₑ. At the edge's own wavevector, the next band of its spin lies 0.03 eV lower. Among the states within 0.1 eV of the edge, that vertical distance falls to zero. The other spin's edge lies about 0.19 eV lower.", "The remaining notes are on the crystal's structure and ground state.", "The crystal's relaxation began in space group P6_3/mmc with 30 atoms in the primitive cell, and didn't keep that symmetry."], "on_the_method": {"known_error": "We have no test on magnets or on bands as narrow as its electrons' and holes', whose masses depend strongly on the functional and the U, and whose real carriers often hop as small polarons."}}, "run_times": {"this_property": ["r²SCAN+U single point with band energies, 6 runs (30 atoms, 80 k-points, spin-polarised): from 51 s (bands at 39 k-points) to 2.0 min (bands at 160 k-points) on 16 vCPUs (AMD EPYC), summing to 9.3 min.", "BoltzTraP2, band interpolation and Boltzmann transport (30 atoms, 20 bands, 61 irreducible k-points): 5 s on 4 vCPUs (AMD EPYC).", "Together these used 2.5 vCPU-hours."]}}